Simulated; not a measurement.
{"formula": "CaCu2P2", "space_group": "I4/mmm", "property": "orbital make-up of the electronic states", "method": {"name": "r²SCAN, with Löwdin's projections of the states", "program": "our DFT code", "known_error": "In our tests on 61 crystals, our DFT code and VASP agreed within 0.05 eV on a centre and 1 point on a share nine times in ten, but another choice of orbitals often changes a share by 10 to 60% of itself, and typically moves a centre by 0.1 eV, or by 0.3 for an early metal's d and 0.7 for a metal's p."}, "notes": ["Our DFT code projects the states on free atoms' orbitals, made orthogonal by Löwdin's method, and our own script averages over energy, so counts and shares are approximate.", "A shell's centre is the mean energy of the middle 80% of its filled states, over all its element's atoms, and its marks are the means around their 10% and 90% points. Its count includes its share of the bonds, so a formally empty shell has one too.", "Energies are from the Fermi level, and states are counted down to −12 eV, or −17 for P 3p. A shell may have gaps between its marks, so its centre is a mean and needn't be a level. Weight in a distant band can pull a mark far out, and the centre too.", "Densities of states are of both spins, and are converged to about 5%, except beside narrow peaks and in dips. Those at the Fermi level are averaged over about 0.1 eV, so beside a steep edge they take in its tail.", "The rest of the states lies in shells that aren't named, such as most elements' outer s, or in no orbital, as between the atoms. Most metals' empty p shells aren't projected on, so their neighbours' counts and shares take in part of that weight.", "The empty d shell of Ca is projected on for the shares, and not for the counts.", "The d shell of Ca is wide enough to take in part of the neighbours' states, so its weight at the Fermi level can be too high."], "values": {"filled_shells": {"Cu 3d": {"electrons_per_atom": 9.7, "centre_eV": -4.14, "lower_mark_eV": -5.6, "upper_mark_eV": -2.7}, "P 3p": {"electrons_per_atom": 4.3, "centre_eV": -4.92, "lower_mark_eV": -7.9, "upper_mark_eV": -1.6}}, "states_at_the_fermi_level_per_eV_per_atom": 0.24, "mean_states_per_eV_per_atom_in_ranges_from_the_fermi_level": {"−1.5 to 0 eV": 0.19, "−0.3 to 0 eV": 0.16, "0 to 0.3 eV": 0.38, "0 to 1.5 eV": 0.3}, "shares_at_the_fermi_level_percent": {"P 3p": 39, "Ca 3d": 20, "Cu 3d": 12, "the rest": 29}, "states_at_the_fermi_level_per_eV_per_atom_of_its_element": {"Ca 3d": 0.24, "Cu 3d": 0.074, "P 3p": 0.24}}, "structure": {"cell": {"a": 4.002, "c": 9.69}, "sites": [["Ca", "2a", 0, 0, 0], ["Cu", "4d", 0, 0.5, 0.25], ["P", "4e", 0, 0, 0.3812]], "relaxed_in": "r²SCAN", "starting_structure": "a calculated one from the Materials Project"}, "ground_state": {"method": "r²SCAN", "program": "our DFT code", "energy_above_hull_meV_per_atom": 20, "magnetic_order": "none"}, "notes_on_the_results": {"notes": ["Within 1.5 eV of the Fermi level the density of states, per eV and atom and averaged over about 0.1 eV, is highest (0.41) at +0.20 eV. Within 1.5 eV of the Fermi level it is lowest (0.13) at −0.35 eV."]}, "run_times": {"this_property": ["Our DFT code, r²SCAN single point with density of states, 2 runs (5 atoms, 10×10×10 k-mesh, 18×18×18 k-mesh for the density of states): 24 to 25 s each on 4 vCPUs (AMD EPYC).", "Of these, the runs added for the analysis of the shells (methods run: r²SCAN) used 96 vCPU-seconds.", "Of these, the runs added for the analysis of the Fermi level (methods run: r²SCAN) used 1.7 vCPU-minutes.", "A calculation may also rest on runs that weren't added for it."]}}